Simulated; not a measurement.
{"formula": "Sr3Ni2Cu2P4", "space_group": "P-3m1", "property": "electric field gradients and quadrupole couplings", "method": {"name": "r²SCAN", "program": "our DFT code", "known_error": "In our tests on 74 crystals, 83 quadrupole couplings of various elements lay typically 10% from the measured ones, and within 25% four times in five, though small ones can be far off."}, "notes": ["The gradients are for atoms at rest. Vzz is the tensor's principal value of largest size. A coupling is the size of eQVzz/h, for the isotope's tabulated quadrupole moment Q (Stone, IAEA, INDC(NDS)-0833, 2021). A site's number counts its element's sites in the structure's order.", "The gradient at Ni is less sure than the known error says. In our repeats of gradients over 0.3 × 10²¹ V/m² that passed our other checks, our DFT code's and VASP's sizes differed by over a quarter at 17 of 48 sites of Ni and 12 of 44 of Ir, against 4% of all others."], "values": {"sites": {"Sr1": {"Vzz_1e21_V_per_m2": -3.9, "asymmetry": 0.0, "isotope": "87Sr", "quadrupole_coupling_size_MHz": 28.8, "highest_NQR_line_MHz": 4.8}, "Sr2": {"Vzz_1e21_V_per_m2": -2.76, "asymmetry": 0.0, "isotope": "87Sr", "quadrupole_coupling_size_MHz": 20.4, "highest_NQR_line_MHz": 3.4}, "Ni": {"Vzz_1e21_V_per_m2": 4.35, "asymmetry": 0.0, "isotope": "61Ni", "quadrupole_coupling_size_MHz": 17.0, "highest_NQR_line_MHz": 8.52}, "Cu": {"Vzz_1e21_V_per_m2": 11.5, "asymmetry": 0.0, "Vzz_axis": "along c", "isotope": "63Cu", "quadrupole_coupling_size_MHz": 61.0, "highest_NQR_line_MHz": 30.5}, "P1": {"Vzz_1e21_V_per_m2": -0.74, "asymmetry": 0.0}, "P2": {"Vzz_1e21_V_per_m2": -3.98, "asymmetry": 0.0}}}, "structure": {"cell": {"a": 3.963, "c": 15.524}, "sites": [["Sr", "1a", 0, 0, 0], ["Sr", "2c", 0, 0, 0.285], ["Ni", "2d", "1/3", "2/3", 0.4479], ["Cu", "2d", "1/3", "2/3", 0.8572], ["P", "2d", "1/3", "2/3", 0.1404], ["P", "2d", "1/3", "2/3", 0.5866]], "relaxed_in": "r²SCAN", "starting_structure": "a calculated one from the Alexandria database"}, "ground_state": {"method": "r²SCAN", "program": "our DFT code", "energy_above_hull_meV_per_atom": 59, "magnetic_order": "none"}, "notes_on_the_results": {"notes": ["By Löwdin's projections, Cu's d orbitals hold 9.71 electrons, and dxy + dx²−y² − (dxz + dyz)/2 − dz² is −0.04, with z along the axis of Vzz. These counts move charge from anions to cations, so they compare only between sites with like neighbours, and to about 0.03 electron. A positive imbalance makes Vzz more positive, but uneven p orbitals, which aren't counted, often outweigh it.", "At Sr1, Sr2, Ni, P1 and P2, a coarser mesh of k-points may change the gradient by up to a quarter, or by 0.04 × 10²¹ V/m² where it is small."]}, "run_times": {"this_property": ["Our DFT code, r²SCAN single point with electric field gradients (11 atoms, 972 k-points): 13 s on 16 vCPUs (AMD EPYC).", "Our DFT code, r²SCAN single point with electric field gradients (11 atoms, 588 k-points): 34 s on 4 vCPUs (AMD EPYC).", "Our DFT code, r²SCAN single point (11 atoms, 588 k-points): 44 s on 4 vCPUs (AMD EPYC).", "Together these used 8.7 vCPU-minutes."]}}